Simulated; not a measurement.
{"formula": "IrBe2", "space_group": "Cmcm", "property": "plasma frequency and Fermi velocity", "method": {"name": "r²SCAN", "program": "The DFT code and BoltzTraP2 26.3.1", "known_error": "In our tests on 28 metals, its plasma frequencies missed the measured ones by 13% in the median and were mostly too high, most of all in the magnets Fe and FeSn, at 1.7 and 2.6 times the measured."}, "notes": ["BoltzTraP2 interpolated the bands from 1428 irreducible k-points. The sums over the Fermi surface are at 300 K, without spin–orbit coupling. The plasma frequency is Drude's, unscreened. All electrons are taken to have one mean free path λ, which isn't calculated. Correlations that make electrons heavier are left out."], "values": {"plasma_frequency_eV": 5.9, "rms_fermi_velocity_1e5_m_per_s": 8.6, "resistivity_times_mean_free_path_1e-16_ohm_m2": 12.6, "lowest_plasma_frequency_eV": 4.57, "highest_plasma_frequency_eV": 7.91, "resistivity_times_mean_free_path_along_best_axis_1e-16_ohm_m2": 7.56, "resistivity_times_mean_free_path_along_worst_axis_1e-16_ohm_m2": 19.2}, "structure": {"cell": {"a": 2.832, "b": 11.689, "c": 3.644}, "sites": [["Ir", "4c", 0, 0.102, 0.25], ["Be", "4c", 0, 0.435, 0.25], ["Be", "4c", 0, 0.7641, 0.25]], "relaxed_in": "r²SCAN", "starting_structure": "a calculated one from the Open Quantum Materials Database"}, "ground_state": {"method": "r²SCAN", "program": "dft", "energy_above_hull_meV_per_atom": 0, "magnetic_order": "none"}, "notes_on_the_results": {"notes": ["The plasma frequency is 7.91 eV along c, 4.58 along b and 4.57 along a, with a root mean square of 5.90. On their own k-mesh, these sums have 0.18 states per eV and atom at the Fermi level.", "The resistivity times λ is 7.56 × 10⁻¹⁶ Ω m² along c, 18.3 along a and 19.2 along b, with a harmonic mean of 12.6."]}, "run_times": {"this_property": ["r²SCAN single point with band energies, 3 runs (6 atoms, 864 k-points): from 13 s (bands at 239 k-points) to 19 s (bands at 320 k-points) on 4 vCPUs (Intel Xeon), summing to 49 s.", "r²SCAN single point with band energies, 2 runs (6 atoms, 864 k-points): 6 s (bands at 545 k-points) and 17 s (bands at 1,428 k-points) on 16 vCPUs (Intel Xeon).", "BoltzTraP2, band interpolation and Boltzmann transport, 3 runs (6 atoms, 3 bands): from 9 s (239 irreducible k-points) to 15 s (1,428 irreducible k-points) on 4 vCPUs (Intel Xeon), summing to 34 s.", "Together these used 12 vCPU-minutes."]}}